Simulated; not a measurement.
{"formula": "Y3Cu8Zn3", "space_group": "Immm", "property": "Bader charges", "method": {"name": "r²SCAN, with Bader's analysis of the density", "program": "our DFT code", "known_error": "In our tests on over 100 crystals, our DFT code's and VASP's mean charges of an element differed by 0.01 e in the median, and by about 0.3 e at most, in perchlorates, where our DFT code's match a calculation with all the electrons."}, "notes": ["Sites are numbered by element in the order of the structure's list, and are given only where an element's atoms differ by 0.05 e or more.", "A Bader charge is not an oxidation state: in a salt it's usually smaller, and in an alloy it also counts how the atoms share the space.", "Our own script averages the atoms' charges, and gives any maximum of the density on a bond between two like atoms of a non-metal or metalloid to those atoms.", "Electrons between the atoms, as in an electride, count as an atom's unless the density has a maximum there."], "structure": {"cell": {"a": 4.207, "b": 8.688, "c": 12.23}, "sites": [["Y", "2a", 0, 0, 0], ["Y", "4i", 0, 0, 0.2988], ["Cu", "8l", 0, 0.2818, 0.1266], ["Cu", "8l", 0, 0.3556, 0.3277], ["Zn", "2d", 0.5, 0, 0.5], ["Zn", "4h", 0, 0.2101, 0.5]], "relaxed_in": "r²SCAN", "starting_structure": "a calculated one from the Alexandria database"}, "values": {"mean_charges_e": {"Y": 1.7, "Cu": -0.57, "Zn": -0.18}, "charges_of_unlike_sites_e": {"Cu1": -0.54, "Cu2": -0.6, "Zn1": -0.23, "Zn2": -0.15}, "mean_basin_volumes_Å3": {"Y": 15.3, "Cu": 16.4, "Zn": 15.6}}, "ground_state": {"method": "r²SCAN", "program": "our DFT code", "energy_above_hull_meV_per_atom": 34, "magnetic_order": "none"}, "run_times": {"this_property": ["Our DFT code, r²SCAN single point with Bader charges (14 atoms, 400 k-points): 22 s on 16 vCPUs (AMD EPYC)."]}}